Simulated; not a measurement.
{"material": "amorphous SiO₂/largely crystalline HfO₂ with an oxide layer of 50% Ag and 50% Sn", "family": "dipole layers between amorphous silica and largely crystalline hafnia", "design": {"dopant": "Ag", "codopant": "Sn", "share": 50}, "added_cations_1e14_per_cm2": {"Ag": 3.63, "Sn": 3.63}, "method": "Learned potentials made this structure. NEP89 quenched the two films, and PET-MAD relaxed them, and then, with every mass set to 25 u, melted the middle of the stack at 5000 K, held it at 3200 K for 4.5 ps, cooled it to 1400 K in 9 ps and then to 100 K, and relaxed it. r²SCAN at 500 eV (PAW, Γ point, dipole correction) then relaxed it for up to 12 steps, towards 0.12 eV/Å. Atoms tagged 0 stayed where the potentials put them, and those tagged 2 moved as one body. The undoped stacks' and crystalline oxides' values were calculated beforehand in the DFT code, with the same PAW files. A threshold shift is the vacuum step of a blank, which is the same stack with a layer of HfO₂, less this stack's.", "check_against_measurements": "This method missed its check: for six elements, differences between mean shifts were 0.32 V off, where 0.25 was allowed and predicting no change gives 0.44. That supports a large change's direction, and not its size. The other quantities are unchecked. No measured shift was compared for Ag. No measured shift was compared for Sn.", "limits": "There is no silicon channel, gate metal or fixed charge, and the layer was put at the interface by hand. The potentials have no explicit long-range electrostatics. PET-MAD's energies favour large dipoles more than r²SCAN's do, so it probably exaggerates differences between layers. The slab's free faces can set its gap. The melt's height is fixed by an assumed volume for each oxide, which the added thickness mostly repeats.", "note": "This is one small glass. Its step scatters from glass to glass by 0.6 to 1.2 V, depending on the layer, so only the mean of many is a prediction. A state's shares are as the DFT code divides it among the atoms, and another division would give other shares.", "zero_of_the_shifts": "The blank only adds HfO₂ to HfO₂, which should shift nothing, yet its vacuum step lies 0.26 ± 0.05 V from that of the stack with no layer, for an unknown cause. So the zero of these shifts is unsure by about that much, and those from the blank were mostly more negative than the measured ones.", "threshold_shift_of_all_cells_V": {"mean": -0.548, "standard_error": 0.089, "cells": 108, "mean_from_the_stack_with_no_layer": -0.274}, "left_out_of_the_mean_because": "the gap was under 0.2 eV", "r2SCAN": {"vacuum_step_hafnia_less_silica_eV": -0.487, "slab_gap_eV": 0.032, "highest_filled_state_shares": {"O": 0.48, "Si": 0.02, "Hf": 0.02, "Sn": 0.02, "Ag": 0.47}, "lowest_empty_state_shares": {"O": 0.48, "Si": 0.02, "Hf": 0.02, "Sn": 0.02, "Ag": 0.47}, "threshold_shift_V": 0.033, "largest_force_left_eV_per_angstrom": 0.081, "dopants": {"Ag": {"effective_coordination_number": 3.19, "oxygen_bond_angstrom": 2.238, "share_of_its_oxygens_on_Si": 0.73, "share_of_its_oxygens_on_Hf": 0.45}, "Sn": {"effective_coordination_number": 4.53, "oxygen_bond_angstrom": 2.053, "share_of_its_oxygens_on_Si": 0.53, "share_of_its_oxygens_on_Hf": 0.47}}, "Si_O_Si_bridges": 39, "oxygens_on_one_Si": 18, "O_O_bonds": 0}, "structure_from_the_learned_potentials": {"cell_angstrom": [10.5, 10.5, 29.0], "elements": "O O Si Si Si O O O Si O O Si O O Si O Si O Si Si O O O O O Si O Si O O O O Si O Si Si O O Si O O O O Si O O O O O O Si O O Si O O O O O O Si O Si O Si Si O O O Si Si O O O O O O O Hf O O Hf O Hf O Hf Hf O Hf O Hf Hf O O Hf O O O Hf O O O O O O Hf O O Hf O O Hf O O Hf O Hf O Hf O Hf Hf Hf O Hf O Hf O O O Hf O O O O O O O O O Hf O O Hf Sn O Ag O Ag O O Ag O Ag O O O O O Sn Sn Sn", "tags": "111000111001100110111010000111100000001000100111101011110011111010111000221111211121221112211211222122211221112111112111122122111212121122111112111111111111111111", "positions_angstrom": [[9.853, 4.178, 15.783], [10.39, 1.369, 9.135], [0.648, 6.583, 11.005], [5.177, 0.056, 6.814], [10.236, 8.836, 7.2], [8.065, 0.122, 8.513], [4.669, 4.216, 12.755], [9.634, 2.401, 13.809], [4.243, 9.835, 15.601], [1.141, 4.42, 7.594], [4.697, 5.555, 5.634], [1.876, 6.509, 13.715], [5.797, 9.685, 15.271], [2.021, 5.082, 5.229], [1.091, 3.98, 6.027], [9.661, 6.0, 11.132], [0.592, 9.744, 11.423], [6.965, 6.523, 6.777], [9.472, 0.049, 9.395], [4.814, 4.763, 9.444], [1.197, 6.293, 9.501], [5.476, 10.496, 8.377], [8.019, 6.688, 9.209], [4.266, 1.364, 6.415], [8.49, 2.088, 6.785], [3.159, 6.142, 5.759], [2.283, 10.496, 5.444], [1.516, 1.252, 9.463], [1.541, 5.939, 12.213], [0.668, 6.393, 14.773], [4.816, 1.648, 12.113], [9.384, 10.019, 6.404], [2.674, 8.983, 5.957], [4.204, 9.258, 6.535], [2.622, 1.268, 6.427], [8.585, 3.684, 6.441], [8.774, 4.814, 7.621], [2.877, 6.382, 7.347], [10.051, 2.637, 15.369], [6.706, 0.15, 6.208], [2.934, 7.616, 5.076], [1.292, 8.655, 6.789], [1.006, 10.239, 12.913], [8.154, 0.487, 6.935], [1.854, 2.555, 5.849], [7.701, 1.92, 11.91], [3.216, 4.722, 9.237], [7.237, 7.083, 11.622], [5.162, 6.15, 10.252], [9.471, 7.399, 7.007], [4.648, 5.505, 13.75], [7.084, 4.106, 5.85], [7.487, 4.566, 11.009], [8.121, 1.913, 13.472], [1.657, 10.388, 10.376], [5.279, 8.732, 11.044], [10.009, 3.853, 5.594], [5.543, 4.683, 7.997], [0.627, 8.156, 11.301], [5.195, 3.389, 10.158], [8.097, 6.009, 10.759], [7.056, 3.012, 14.138], [1.903, 9.574, 14.113], [2.164, 1.002, 7.987], [5.602, 7.222, 11.436], [2.068, 5.464, 8.41], [7.866, 0.424, 14.061], [2.182, 2.411, 10.322], [7.377, 3.223, 18.076], [8.352, 6.4, 7.64], [6.032, 5.204, 6.524], [10.206, 9.215, 8.781], [9.327, 3.273, 22.28], [1.821, 10.134, 21.661], [9.454, 1.405, 20.222], [8.204, 8.746, 16.486], [4.826, 3.752, 19.289], [5.717, 5.351, 14.923], [3.263, 8.534, 22.11], [9.974, 6.439, 17.93], [7.634, 4.516, 20.324], [8.559, 8.607, 18.46], [9.905, 8.617, 23.924], [5.866, 3.704, 21.006], [1.852, 1.539, 23.586], [3.032, 1.497, 21.923], [4.605, 1.982, 18.038], [5.016, 5.71, 21.07], [6.529, 3.718, 16.057], [4.081, 3.316, 22.076], [8.638, 1.354, 22.075], [0.587, 10.479, 19.959], [7.578, 6.894, 18.788], [6.762, 4.69, 22.82], [5.88, 10.348, 20.918], [2.122, 9.932, 18.572], [9.718, 6.967, 22.039], [7.164, 7.68, 23.851], [5.889, 6.554, 22.899], [2.112, 6.872, 18.002], [9.832, 10.109, 21.785], [1.456, 3.489, 21.786], [1.932, 8.585, 23.74], [6.805, 1.903, 21.266], [7.801, 0.045, 18.154], [0.578, 6.86, 23.5], [1.675, 6.749, 21.801], [2.634, 2.296, 18.149], [5.977, 7.326, 19.919], [2.503, 5.017, 19.977], [1.844, 4.964, 23.809], [1.709, 0.749, 16.945], [0.042, 0.689, 18.094], [6.147, 1.621, 16.593], [8.759, 1.798, 18.336], [2.848, 7.987, 20.226], [8.671, 5.177, 22.041], [4.926, 6.835, 12.858], [1.166, 3.475, 19.54], [3.119, 5.647, 14.312], [0.973, 6.798, 19.728], [2.975, 5.11, 22.1], [0.463, 3.322, 23.48], [4.636, 3.796, 16.83], [8.334, 8.477, 22.446], [9.847, 1.357, 23.768], [8.477, 4.978, 18.504], [10.317, 5.182, 20.237], [1.025, 2.132, 15.689], [7.331, 10.27, 22.444], [3.657, 5.024, 18.165], [9.868, 5.148, 23.821], [1.26, 9.827, 15.559], [5.348, 8.325, 21.662], [7.378, 6.821, 21.486], [4.736, 6.674, 18.388], [3.893, 6.7, 23.161], [4.259, 10.458, 22.348], [10.351, 8.544, 19.507], [5.185, 9.122, 19.203], [7.429, 0.086, 16.003], [1.757, 4.463, 17.586], [1.722, 1.65, 20.333], [0.639, 10.207, 23.374], [6.206, 3.23, 11.854], [9.572, 10.251, 10.998], [6.394, 8.585, 9.008], [4.685, 1.192, 19.932], [6.165, 10.094, 12.57], [3.426, 10.193, 14.223], [7.502, 9.025, 20.244], [6.827, 7.18, 15.698], [2.194, 8.07, 13.614], [4.912, 0.796, 10.182], [9.97, 3.458, 18.455], [3.774, 8.476, 16.342], [3.806, 0.52, 16.673], [8.911, 1.74, 16.218], [7.564, 5.262, 16.744], [3.45, 8.435, 18.303], [0.56, 5.582, 16.516], [2.924, 2.52, 12.308]]}, "structure_after_r2SCAN": {"cell_angstrom": [10.5, 10.5, 29.0], "elements": "O O Si Si Si O O O Si O O Si O O Si O Si O Si Si O O O O O Si O Si O O O O Si O Si Si O O Si O O O O Si O O O O O O Si O O Si O O O O O O Si O Si O Si Si O O O Si Si O O O O O O O Hf O O Hf O Hf O Hf Hf O Hf O Hf Hf O O Hf O O O Hf O O O O O O Hf O O Hf O O Hf O O Hf O Hf O Hf O Hf Hf Hf O Hf O Hf O O O Hf O O O O O O O O O Hf O O Hf Sn O Ag O Ag O O Ag O Ag O O O O O Sn Sn Sn", "tags": "111000111001100110111010000111100000001000100111101011110011111010111000221111211121221112211211222122211221112111112111122122111212121122111112111111111111111111", "positions_angstrom": [[9.869, 3.876, 15.458], [10.399, 1.362, 9.164], [0.6, 6.504, 10.958], [5.177, 0.056, 6.814], [10.236, 8.836, 7.2], [8.065, 0.122, 8.513], [4.608, 4.148, 12.614], [9.596, 2.08, 13.533], [4.226, 9.501, 15.442], [1.141, 4.42, 7.594], [4.697, 5.555, 5.634], [1.817, 6.343, 13.611], [5.776, 9.308, 15.053], [2.021, 5.082, 5.229], [1.091, 3.98, 6.027], [9.614, 5.921, 11.087], [0.571, 9.655, 11.374], [6.965, 6.523, 6.777], [9.47, 0.047, 9.399], [4.785, 4.677, 9.415], [1.166, 6.291, 9.458], [5.476, 10.496, 8.377], [7.981, 6.691, 9.204], [4.266, 1.364, 6.415], [8.49, 2.088, 6.785], [3.159, 6.142, 5.759], [2.283, 10.496, 5.444], [1.523, 1.197, 9.469], [1.499, 5.776, 12.109], [0.599, 6.247, 14.649], [4.753, 1.586, 12.076], [9.384, 10.019, 6.404], [2.674, 8.983, 5.957], [4.204, 9.258, 6.535], [2.622, 1.268, 6.427], [8.585, 3.684, 6.441], [8.774, 4.814, 7.621], [2.877, 6.382, 7.347], [10.036, 2.318, 15.095], [6.706, 0.15, 6.208], [2.934, 7.616, 5.076], [1.292, 8.655, 6.789], [1.009, 10.132, 12.857], [8.154, 0.487, 6.935], [1.854, 2.555, 5.849], [7.622, 1.753, 11.631], [3.187, 4.665, 9.23], [7.186, 7.036, 11.602], [5.132, 6.029, 10.262], [9.471, 7.399, 7.007], [4.584, 5.411, 13.634], [7.084, 4.106, 5.85], [7.439, 4.521, 10.993], [8.076, 1.655, 13.18], [1.636, 10.298, 10.326], [5.201, 8.625, 10.901], [10.009, 3.853, 5.594], [5.543, 4.683, 7.997], [0.559, 8.068, 11.276], [5.204, 3.27, 10.065], [8.051, 5.964, 10.736], [7.027, 2.802, 13.858], [1.895, 9.368, 13.99], [2.164, 1.002, 7.987], [5.553, 7.141, 11.388], [2.068, 5.464, 8.41], [7.736, 0.191, 13.789], [2.254, 2.301, 10.352], [7.347, 2.961, 17.767], [8.352, 6.4, 7.64], [6.032, 5.204, 6.524], [10.206, 9.215, 8.781], [9.216, 2.924, 22.054], [1.71, 9.784, 21.435], [9.338, 1.064, 19.98], [8.075, 8.35, 16.253], [4.768, 3.413, 19.067], [5.698, 5.162, 14.767], [3.153, 8.184, 21.884], [9.887, 6.128, 17.712], [7.54, 4.148, 20.092], [8.459, 8.252, 18.272], [9.795, 8.268, 23.699], [5.762, 3.352, 20.815], [1.741, 1.189, 23.36], [2.922, 1.148, 21.697], [4.585, 1.668, 17.846], [4.902, 5.361, 20.847], [6.491, 3.408, 15.836], [3.97, 2.966, 21.85], [8.528, 1.005, 21.85], [0.494, 10.15, 19.748], [7.462, 6.546, 18.557], [6.652, 4.34, 22.595], [5.769, 9.993, 20.716], [2.028, 9.596, 18.355], [9.607, 6.618, 21.813], [7.054, 7.331, 23.625], [5.778, 6.204, 22.674], [2.015, 6.528, 17.756], [9.721, 9.759, 21.559], [1.346, 3.14, 21.561], [1.822, 8.236, 23.514], [6.699, 1.552, 21.038], [7.799, -0.291, 17.855], [0.468, 6.51, 23.274], [1.564, 6.4, 21.575], [2.63, 2.016, 17.942], [5.849, 6.959, 19.7], [2.398, 4.671, 19.739], [1.734, 4.615, 23.583], [1.698, 0.482, 16.777], [0.02, 0.457, 17.881], [6.138, 1.306, 16.317], [8.725, 1.487, 18.083], [2.745, 7.628, 19.988], [8.561, 4.828, 21.815], [4.884, 6.782, 12.826], [1.084, 3.132, 19.323], [3.07, 5.5, 14.225], [0.89, 6.473, 19.508], [2.865, 4.761, 21.875], [0.353, 2.972, 23.255], [4.632, 3.489, 16.598], [8.224, 8.127, 22.22], [9.737, 1.007, 23.542], [8.434, 4.676, 18.344], [10.192, 4.86, 19.985], [0.999, 1.779, 15.424], [7.221, 9.921, 22.218], [3.564, 4.669, 17.94], [9.757, 4.798, 23.595], [1.266, 9.51, 15.449], [5.238, 7.976, 21.437], [7.263, 6.479, 21.248], [4.63, 6.313, 18.16], [3.783, 6.351, 22.935], [4.149, 10.108, 22.122], [10.254, 8.217, 19.286], [5.093, 8.764, 18.964], [7.388, -0.215, 15.751], [1.678, 4.109, 17.324], [1.637, 1.309, 20.091], [0.529, 9.857, 23.148], [6.194, 3.152, 11.793], [9.556, 10.206, 10.99], [6.481, 8.615, 8.969], [4.613, 0.845, 19.698], [5.916, 9.961, 12.474], [3.426, 9.968, 14.087], [7.403, 8.694, 19.996], [6.83, 6.808, 15.548], [2.175, 7.885, 13.446], [4.85, 0.875, 10.106], [9.901, 3.148, 18.206], [3.756, 8.12, 16.124], [3.818, 0.157, 16.549], [8.88, 1.442, 15.947], [7.591, 4.984, 16.456], [3.354, 8.101, 18.077], [0.492, 5.279, 16.311], [2.868, 2.462, 12.347]]}, "run_times": ["melt and quench of 2 cells with the learned potential PET-MAD, 64 runs (162 atoms): 2,588 to 4,811 s each on 4 vCPUs (AMD EPYC, Intel Xeon).", "r²SCAN relaxation, 127 runs (162 atoms): 123 to 1,212 s each on 16 vCPUs (AMD EPYC, Intel Xeon).", "HSE06 single point, 3 runs (162 atoms): 427 to 565 s each on 16 vCPUs (AMD EPYC)."]}